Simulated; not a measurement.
{"step": "Ga• + H₂ → Ga–H + H", "site": "a dangling bond on Ga, backed by three As", "place": "1.0 Å into the GaAs from interface 1, the upper (110) face of GaAs under HfO₂", "stack": "HfO₂ on GaAs(110)", "series": ["a molecule that passivates one dangling bond and frees an H atom (at H103, a dangling bond on Ga, backed by three As) in a stack of HfO₂ on GaAs(110), by the molecule", "the step X• + H₂ → X–H + H (X is the site's own atom), at the dangling bonds in a stack of HfO₂ on GaAs(110)"], "model": "The clean cell has 217 atoms and is 11.3 × 12.0 Å in the plane. It repeats 16 Å of GaAs and 11 Å of amorphous HfO₂, with no vacuum. The cell is a periodic stack of 16 Å of GaAs(110), at its own r²SCAN lattice in the plane, and 11 Å of amorphous HfO₂, of about 9.7 g/cm³. The channel's two faces have 10 As–Hf, 10 Ga–O, 2 Ga–H and 2 As–H bonds. The film has just enough oxygen to close every shell. The learned potentials NEP89 and PET-MAD melted the film and cooled it over about 160 ps, with restraints that kept the faces' chosen bonds, the layers and a small dipole, and kept it from crystallising. It was chosen from several such quenches for a clean gap and a weak field in the channel, in r²SCAN. r²SCAN made and undid 12 defects in it, to let it settle, and relaxed its atoms and its period. A real interface has many local structures, and this is only one model. Its faces' As was allowed to bond to the film's metal but not to O, which sets a large dipole. One As atom there is threefold. In HSE06 the film's bands, and probably its defects' levels with them, lie 1.1 eV lower against the channel than on a cation-terminated (001) face, and the barrier for electrons is 1.0 eV in place of 2.1.", "method": "Plane-wave PAW DFT in our DFT code, with waves that fade out about a cutoff of 510 eV and end at 561, the one k-point (¼, ¼, ¼) and 0.01 eV of Gaussian smearing. A model of springs sketched routes for this step, with its possible partners and the sides from which they meet. A learned potential followed those, and proposed 2 routes. The meta-GGA r²SCAN took a single point at each one's top, and relaxed the ends of each, with all atoms free in a fixed lattice. It ran a climbing-image nudged elastic band of five inner images on 2 of them, and the one with about the lowest top is given, with a preference for the named bonds and for low ends. The screened hybrid HSE06 then relaxed that route's ends and band again. The values in the double range-separated hybrid HISS and the long-range corrected hybrid LC-ωPBE are single points on HSE06's structures. The values in r²SCAN+rVV10 and the GGA RPBE are single points on r²SCAN's structures. The periodic images of each stage's fitted dipole are removed by this study's own model of layered dielectrics. Every functional's start, top and end were solved with a search for lower electronic states. This is one step at one site of one model, and another mechanism can be lower. The energies have no vibrations, tunnelling or temperature.", "known_errors": "Against 10 measured activation energies of H₂'s reaction with dangling bonds and of the H's loss, with zero-point terms, HSE06 was 0.35 eV off on average (16% of their size). That missed our marks, but beat predicting no change between like cases. The others' mean misses were: HISS 0.36 eV (17%), r²SCAN 0.39 eV (18%). At the Si and Ge of a channel, its barriers counted from H₂ in the gas were on average 0.33 eV too low (21%), and its energies to free an H atom 0.48 eV too high (18%). Some of the measured barriers count from H₂ dissolved in the oxide, which could move that first error by 0.1 eV (6%) either way. Those are all in Si, SiGe, SiC or SiO₂, and no other material's, passivant's or step's energy was checked. In 162 cases drawn at random, a wider search from another seed found a top over 0.1 eV lower in r²SCAN for 11, by up to 1.05 eV (65% of its barrier). In 124 cases, VASP's r²SCAN barrier on the same structures differed by 0.01 eV on average (0.9%). A site alone was relaxed once from the clean stack's structure, with no search for lower forms. ", "notes": ["In HSE06 and r²SCAN the start's H₂ is stretched, so it is bound to the site and not free.", "In HSE06 and r²SCAN the H that is given off ends bonded to As95 and Hf172, and not as a free atom.", "In HSE06 the program warned that an end may lie above its minimum, which would make the barrier from it too low.", "In r²SCAN another route's end, with the products placed otherwise, lies 0.14 eV under this one's, so the barrier from there is that much higher.", "The two paths differ in whether Hf202–H219 changes, so some of the functionals' spread may come from that."], "conventions": "The reaction energy is the end's less the start's. Each is this route's own local minimum, with the reactants or the products side by side, and their lowest form can lie well under it. Atoms keep their numbers in the clean stack, but for added ones and the site's own H, which follow those, and z runs across the layers. Each near atom is given in one periodic image, so a bond may cross the cell's edge. An IAO charge is an atom's charge in our DFT code's intrinsic atomic orbitals.", "bonds_in_HSE06": {"broken": ["Hf202–H219", "H218–H219"], "formed": ["As95–H219", "Ga96–H218", "Hf172–H219"]}, "barrier_eV": {"HSE06": 0.73, "HISS": 0.78, "LC-ωPBE": 0.74, "r²SCAN": 0.72, "r²SCAN+rVV10": 0.72, "RPBE": 0.7}, "reverse_barrier_eV": {"HSE06": 0.44, "HISS": 0.48, "LC-ωPBE": 0.53, "r²SCAN": 0.41, "r²SCAN+rVV10": 0.4, "RPBE": 0.37}, "reaction_energy_eV": {"HSE06": 0.3, "HISS": 0.3, "LC-ωPBE": 0.22, "r²SCAN": 0.31, "r²SCAN+rVV10": 0.32, "RPBE": 0.33}, "eV over the neutral dangling bond alone and H₂ in the gas": {"start": {"HSE06": 0.44, "HISS": 0.41, "LC-ωPBE": 0.45, "r²SCAN": 0.32, "r²SCAN+rVV10": 0.21, "RPBE": 0.73}, "top": {"HSE06": 1.17, "HISS": 1.19, "LC-ωPBE": 1.19, "r²SCAN": 1.04, "r²SCAN+rVV10": 0.92, "RPBE": 1.43}, "end": {"HSE06": 0.73, "HISS": 0.7, "LC-ωPBE": 0.67, "r²SCAN": 0.63, "r²SCAN+rVV10": 0.53, "RPBE": 1.06}}, "eV over the neutral passivated site alone and a free H atom": {"start": {"HSE06": -1.0, "HISS": -0.93, "LC-ωPBE": -0.73, "r²SCAN": -1.19, "r²SCAN+rVV10": -1.27, "RPBE": -1.0}, "top": {"HSE06": -0.27, "HISS": -0.15, "LC-ωPBE": 0.01, "r²SCAN": -0.48, "r²SCAN+rVV10": -0.55, "RPBE": -0.3}, "end": {"HSE06": -0.7, "HISS": -0.63, "LC-ωPBE": -0.51, "r²SCAN": -0.88, "r²SCAN+rVV10": -0.95, "RPBE": -0.67}}, "reaction_energy_between_the_separated_parts_eV": {"HSE06": 1.44, "HISS": 1.33, "LC-ωPBE": 1.18, "r²SCAN": 1.52, "r²SCAN+rVV10": 1.48, "RPBE": 1.73}, "agreement_of_the_functionals": {"spread_of_the_barrier": "0.08 eV, or 11% of HSE06's barrier", "all_give_the_reaction_energy_one_sign": true}, "paths": {"HSE06": {"distance_along_it_angstrom": [0.0, 0.84, 1.49, 2.27, 2.96, 4.02, 4.93], "uncorrected_energy_eV": [0.0, 0.0, -0.04, 0.05, 0.74, 0.45, 0.3], "lengths_angstrom": {"As95–H219": [4.08, 3.43, 2.99, 2.79, 2.31, 1.71, 1.7], "Ga96–H218": [2.16, 2.23, 2.53, 2.11, 1.62, 1.57, 1.57], "Hf172–H219": [2.68, 2.37, 2.35, 2.33, 2.2, 2.21, 2.22], "Hf202–H219": [2.47, 2.82, 3.11, 3.55, 3.85, 4.63, 5.27], "H218–H219": [0.79, 0.78, 0.76, 0.79, 1.56, 2.73, 3.57]}}, "r²SCAN": {"distance_along_it_angstrom": [0.0, 0.72, 1.54, 2.24, 2.93, 3.62, 4.24], "uncorrected_energy_eV": [0.0, 0.01, 0.07, 0.72, 0.55, 0.4, 0.31], "lengths_angstrom": {"As95–H219": [3.99, 3.46, 2.82, 2.32, 1.82, 1.69, 1.71], "Ga96–H218": [2.12, 2.08, 2.06, 1.6, 1.56, 1.56, 1.56], "Hf172–H219": [2.65, 2.34, 2.32, 2.16, 2.2, 2.21, 2.21], "H218–H219": [0.8, 0.8, 0.8, 1.61, 2.39, 3.02, 3.58]}}}, "hydrogen's_vibrations_in_r²SCAN": {"moving_atoms_with_all_others_held": ["H218", "H219"], "harmonic_modes_per_cm": {"start": [263, 454, 606, 669, 727, 3210], "top": ["704i", 476, 609, 733, 871, 1602], "end": [526, 580, 592, 721, 1231, 1882], "H₂ in the gas": [4437]}, "zero_point_energy_to_add_eV": {"barrier": {"H": -0.101, "D": -0.072}, "top_over_H₂_in_the_gas": {"H": -0.01, "D": -0.01}, "reverse_barrier": {"H": -0.077, "D": -0.054}, "reaction_energy": {"H": -0.025, "D": -0.017}}}, "rates": {"about": "Estimates as (kT/h) exp(−barrier/kT), with any zero-point term above, and with no entropy or tunnelling. They are for atoms that already lie as at that end, so the supply of a reactant isn't in them. A barrier under 0.15 eV has none, nor has a path with no top between its ends, or an end that is held or that lies over a dip. The isotope ratio is from the harmonic partition functions of the modes above. An error of 0.1 eV is a factor of 18 at 125 °C, and of 6 at 400 °C.", "forward at 125 °C": {"log10_per_second": {"HSE06": 5.0, "HISS": 4.3, "LC-ωPBE": 4.8, "r²SCAN": 5.1, "r²SCAN+rVV10": 5.1, "RPBE": 5.3}, "spread_in_decades": 1.0, "rate_over_that_with_D_for_every_moving_H": 3.1}, "forward at 400 °C": {"log10_per_second": {"HSE06": 8.4, "HISS": 8.1, "LC-ωPBE": 8.4, "r²SCAN": 8.5, "r²SCAN+rVV10": 8.5, "RPBE": 8.7}, "spread_in_decades": 0.6, "rate_over_that_with_D_for_every_moving_H": 2.2}, "reverse at 125 °C": {"log10_per_second": {"HSE06": 8.3, "HISS": 7.8, "LC-ωPBE": 7.2, "r²SCAN": 8.7, "r²SCAN+rVV10": 8.8, "RPBE": 9.2}, "spread_in_decades": 2.0, "rate_over_that_with_D_for_every_moving_H": 2.1}, "reverse at 400 °C": {"log10_per_second": {"HSE06": 10.4, "HISS": 10.1, "LC-ωPBE": 9.8, "r²SCAN": 10.7, "r²SCAN+rVV10": 10.7, "RPBE": 11.0}, "spread_in_decades": 1.2, "rate_over_that_with_D_for_every_moving_H": 1.7}}, "electrons_in_HSE06": {"gap of GaAs, eV": 1.25, "start": {"iao_charges": {"H218": 0.04, "H219": -0.08, "Ga96": -0.02}, "hirshfeld_spins": {"Ga96": 0.34, "H219": 0.07, "H218": 0.07, "As86": 0.07}, "localised orbitals over the valence edge of GaAs": [{"eV": 0.43, "spin": "up", "filling": 1.0, "largest_shares": {"Ga96": 0.24, "H218": 0.14, "H219": 0.1, "As86": 0.07}}, {"eV": 1.57, "spin": "down", "filling": 0.0, "largest_shares": {"Ga96": 0.2, "H218": 0.11, "H219": 0.08, "As86": 0.05}}]}, "top": {"iao_charges": {"H218": -0.1, "H219": -0.09, "Ga96": 0.06}, "hirshfeld_spins": {"H219": 0.27, "Hf172": 0.14, "As95": 0.14, "Ga96": 0.07}, "localised orbitals over the valence edge of GaAs": [{"eV": -0.31, "spin": "up", "filling": 1.0, "largest_shares": {"As95": 0.16, "H219": 0.15, "H218": 0.06, "As73": 0.05}}, {"eV": 1.04, "spin": "down", "filling": 0.0, "largest_shares": {"H219": 0.29, "As95": 0.11, "Hf172": 0.07, "H218": 0.06}}]}, "end": {"iao_charges": {"H218": -0.14, "H219": -0.13, "Ga96": 0.05}, "hirshfeld_spins": {"Ga90": 0.2, "As95": 0.19, "H219": 0.14, "Hf172": 0.11}, "localised orbitals over the valence edge of GaAs": [{"eV": 0.17, "spin": "up", "filling": 1.0, "largest_shares": {"Ga90": 0.19, "As95": 0.18, "H219": 0.17, "As74": 0.09}}, {"eV": 1.33, "spin": "down", "filling": 0.0, "largest_shares": {"Ga90": 0.19, "H219": 0.16, "As95": 0.15, "As74": 0.08}}]}}, "ends_in_HSE06": {"start": [{"atom": "H218", "bonds_angstrom": {"H219": 0.794}}, {"atom": "H219", "bonds_angstrom": {"H218": 0.794, "Hf202": 2.467}, "bond_angles_degrees": [121.9]}, {"atom": "Ga96", "bonds_angstrom": {"As80": 2.463, "As86": 2.469, "As89": 2.495}, "bond_angles_degrees": [109.0, 110.6, 115.6]}], "end": [{"atom": "H218", "bonds_angstrom": {"Ga96": 1.568}}, {"atom": "H219", "bonds_angstrom": {"As95": 1.704, "Hf172": 2.223}, "bond_angles_degrees": [144.2]}, {"atom": "Ga96", "bonds_angstrom": {"H218": 1.568, "As80": 2.476, "As86": 2.478, "As89": 2.481}, "bond_angles_degrees": [107.2, 107.3, 108.4, 109.6, 112.0, 112.1]}]}, "near_atoms_in_HSE06_angstrom": {"start": {"H219": [-1.06, -0.86, 1.14], "H218": [-1.21, -1.16, 0.42], "Hf172": [-0.53, 1.74, 1.51], "As95": [2.05, 0.3, -1.22], "O102": [-1.29, 1.75, -0.27], "O122": [1.22, 0.76, 1.91], "O112": [0.99, -2.06, 1.28], "Ga96": [-2.12, -1.71, -1.46], "Hf208": [2.5, -0.82, 1.43], "O137": [-2.45, 0.73, 1.96], "Ga84": [0.84, 0.23, -3.4], "Hf202": [-0.32, -2.29, 3.01], "As80": [-0.69, -1.67, -3.46], "As89": [-3.58, 0.31, -1.46], "O171": [0.78, 3.45, 1.8], "O166": [-0.07, -0.6, 4.0], "O121": [-0.49, 1.91, 3.61], "O151": [-1.21, -3.56, 1.53], "Ga88": [3.38, 2.34, -1.26], "Hf179": [0.59, -4.26, 0.84], "O150": [-2.48, -2.11, 3.34], "O98": [3.66, 2.88, 0.62], "H101": [1.23, 4.54, -0.6], "Hf191": [-4.09, -0.56, 2.59], "As86": [-3.47, -3.75, -1.15], "O159": [-4.51, -2.37, 1.74], "Hf199": [-3.11, -3.92, 2.12]}, "top, those over 0.1 Å from the start": {"H219": [0.0, 0.0, 0.0], "H218": [-1.03, -1.15, -0.26], "Hf172": [-0.48, 1.61, 1.42], "As95": [1.95, 0.32, -1.2], "O102": [-1.35, 1.98, -0.31], "O122": [1.31, 0.77, 1.97], "Ga96": [-2.09, -1.58, -1.39], "O137": [-2.36, 0.58, 1.83], "As86": [-3.41, -3.67, -1.12]}, "end, those over 0.1 Å from the start": {"H219": [0.88, 1.51, -0.39], "H218": [-1.18, -1.4, -0.17], "Hf172": [-0.43, 1.77, 1.39], "As95": [1.98, 0.45, -1.16], "O102": [-1.46, 1.74, -0.28], "Ga96": [-2.14, -1.62, -1.38], "O137": [-2.38, 0.61, 1.93]}}, "other_routes_in_r²SCAN": ["Its top lies 0.10 eV over the given one's."], "run_times": ["r²SCAN relaxation in our DFT code (217 atoms): 143 s on 16 vCPUs (AMD EPYC).", "r²SCAN single point with a search for lower states in our DFT code, 5 runs (216 to 218 atoms): 221 to 293 s each on 32 vCPUs (AMD EPYC, Intel Xeon).", "sketches of the reaction's routes from a model of springs: 3 s on 2 vCPUs (AMD EPYC).", "searches for saddles and their ends with a learned potential, and not DFT (218 atoms): 41 s on one shared H100.", "r²SCAN single point in our DFT code, 2 runs (218 atoms): 100 to 162 s each on 32 vCPUs (AMD EPYC, Intel Xeon).", "r²SCAN relaxation of a reaction's end in our DFT code, 5 runs (216 to 218 atoms): 136 to 272 s each on 32 vCPUs (AMD EPYC).", "r²SCAN elastic band in our DFT code, 2 runs (218 atoms): 2,384 to 4,352 s each on 32 vCPUs (Intel Xeon).", "HSE06 relaxation in our DFT code (217 atoms): 416 s on 32 vCPUs (AMD EPYC).", "HSE06 single point with a search for lower states in our DFT code, 5 runs (216 to 218 atoms): 62 to 73 s each on one H100.", "HSE06 relaxation of a reaction's end in our DFT code (218 atoms): 1,785 s on 32 vCPUs (Intel Xeon).", "HSE06 relaxation of a reaction's end in our DFT code, 2 runs (216 to 218 atoms): 33 to 35 s each on one H100.", "HSE06 elastic band in our DFT code (218 atoms): 414 s on one H100.", "HISS single point with a search for lower states in our DFT code, 4 runs (216 to 218 atoms): 79 to 85 s each on one H100.", "HISS single point with a search for lower states in our DFT code (217 atoms): 97 s on one H200.", "RPBE single point with a search for lower states in our DFT code, 5 runs (216 to 218 atoms): 145 to 198 s each on 32 vCPUs (AMD EPYC, Intel Xeon).", "r²SCAN+rVV10 single point with a search for lower states in our DFT code, 5 runs (216 to 218 atoms): 193 to 285 s each on 32 vCPUs (AMD EPYC, Intel Xeon).", "LC-ωPBE single point with a search for lower states in our DFT code, 4 runs (216 to 218 atoms): 143 to 164 s each on one H100.", "LC-ωPBE single point with a search for lower states in our DFT code (217 atoms): 142 s on one H200.", "r²SCAN displacements of hydrogen in our DFT code, 3 runs (218 atoms): 654 to 1,190 s each on 32 vCPUs (AMD EPYC, Intel Xeon)."]}